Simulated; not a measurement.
{"material": "amorphous Ta₆₃Zr₂₆La₁₁ oxide", "family": "optical oxide films and glasses", "design": {"base": "Ta", "second": "La", "second_percent": 11, "third": "Zr", "third_percent": 26, "fourth": null, "fourth_percent": 0}, "nominal_atomic_percent": {"La": 3.37, "O": 69.33, "Ta": 19.33, "Zr": 7.98}, "method": "One cell of this glass, which learned potentials quenched from the melt and DFT then relaxed. One cell's values scatter about the glass's. Springs kept the hot anions from pairing. So fast a quench leaves more disorder than a real glass has, and the composition may really crystallise or unmix. VASP then calculated the cells in r²SCAN+rVV10 at one k-point, without spin. A cell counts as relaxed if no force is over 0.15 eV/Å. A learned potential proposes how the ions follow a strain or a field, and directions in which it slides are pinned. That can leave one cell's modulus a fifth too high. The moduli are Voigt's averages, an upper bound. Neighbours are counted within 1.32 times the cation's usual distance to its three nearest anions, and their means are over the cations. The mean bond length averages each kind of bond's median. The formation energy is from the elements' crystals and molecules, whose runs had their own cutoff and k-meshes, with no correction. The electrons' responses are plain r²SCAN's. The spectrum is of independent electrons on a finer mesh, with the empty bands raised by HSE06's shift. Tauc's line is fitted where α is 30,000 to 200,000 per cm, and no gap is given where it ends well below the cells' lowest transitions. The index is at 633 nm, from ε∞ in a finite field, with that spectrum's dispersion.", "check_against_measurements": {"summary": "Against measurements on dense films and bulk glasses of oxides and oxynitrides, this method's mean error, and its root-mean-square error in a change, were: density 1% low and 5% (45 cases); Young's modulus 18% low and 21% (29 cases); index 1% high and 3% (34 cases); dielectric constant κ 3% low and 37% (76 cases); Tauc gap 13% low and 23% (31 cases, and 1 with no value). Over amorphous materials of all sorts, they were 1% high and 2% for 50 bond lengths, and 1% high and 13% for 53 coordination numbers. No formation energy or thermal conductivity was compared.", "properties": {"density": {"bar": "met", "least_change_taken_as_resolved": "12%"}, "Young's modulus": {"bar": "missed, with an error in a change of 21% (23% among films), against a bar of 11% and 64% for predicting no change", "least_change_taken_as_resolved": "26%"}, "refractive index": {"bar": "missed, with an error in a change of 4.1% among films, against a bar of 3.5% and 19% for predicting no change", "least_change_taken_as_resolved": "7%"}, "dielectric constant κ": {"bar": "missed, with an error in a change of 37% (45% among films), against a bar of 15% and 90% for predicting no change", "least_change_taken_as_resolved": "57%"}, "Tauc gap": {"bar": "missed, with an error in a change of 23%, against a bar of 9% and 39% for predicting no change", "least_change_taken_as_resolved": "26%"}, "mean bond length": {"bar": "missed, with an error in a change of 2.7% among films, against a bar of 2% and 22% for predicting no change", "least_change_taken_as_resolved": "4%"}, "mean coordination number": {"bar": "missed, with an error in a change of 13% (15% among films), against a bar of 10% and 69% for predicting no change", "least_change_taken_as_resolved": "17%"}}}, "atoms_in_the_cell": {"La": 3, "O": 68, "Ta": 19, "Zr": 8}, "density_g_per_cm3": 6.714, "mean_coordination": 5.967, "mean_bond_length_angstrom": 2.061, "formation_energy_ev_per_atom": -3.259, "failures": ["It gave no elastic constants. They came out unstable, which this method's noise can cause."], "structure_from_the_learned_potential": {"cubic_cell_side_angstrom": 11.227, "positions_angstrom": {"La": [[2.126, 7.13, 3.679], [0.541, 6.514, 11.193], [2.392, 9.01, 6.929]], "O": [[3.016, 6.643, 1.496], [3.457, 3.115, 1.718], [0.721, 3.461, 9.406], [9.199, 8.984, 1.67], [10.863, 1.787, 6.219], [6.399, 6.666, 8.7], [10.718, 2.864, 2.397], [1.353, 9.579, 2.91], [10.926, 11.147, 0.991], [4.656, 3.156, 5.469], [9.763, 7.99, 10.346], [1.156, 6.749, 5.873], [2.234, 11.093, 10.773], [6.856, 1.984, 9.838], [3.312, 2.14, 10.18], [5.773, 7.386, 1.965], [5.988, 10.945, 5.984], [9.637, 2.697, 10.784], [8.417, 10.944, 10.979], [5.296, 4.929, 0.863], [7.018, 10.23, 3.614], [9.023, 2.544, 8.035], [8.481, 3.429, 4.951], [1.409, 4.502, 1.159], [1.293, 10.758, 5.288], [4.922, 4.122, 8.559], [2.853, 5.099, 7.431], [6.881, 2.255, 6.658], [11.134, 7.011, 2.693], [1.898, 0.225, 7.861], [8.223, 6.491, 2.884], [9.44, 7.031, 7.907], [2.949, 5.17, 10.314], [3.457, 0.621, 5.492], [2.326, 2.704, 7.074], [8.076, 4.709, 8.974], [0.05, 8.625, 7.363], [6.546, 4.848, 6.47], [6.356, 10.189, 1.089], [4.259, 7.672, 7.707], [2.026, 4.716, 3.753], [3.318, 8.931, 4.73], [4.028, 9.94, 8.48], [0.623, 8.845, 0.327], [5.91, 1.468, 1.043], [8.079, 4.126, 1.544], [10.528, 10.294, 9.498], [9.999, 5.434, 10.141], [9.166, 8.567, 4.712], [8.571, 0.532, 5.272], [6.261, 4.808, 3.455], [7.617, 6.413, 0.115], [1.093, 6.719, 8.888], [5.154, 8.353, 10.452], [4.543, 0.342, 2.858], [8.256, 1.248, 2.12], [6.451, 10.507, 9.036], [4.574, 1.333, 7.982], [7.804, 8.52, 9.139], [2.078, 0.876, 2.112], [3.444, 9.614, 1.508], [6.322, 1.871, 4.146], [6.587, 8.62, 6.742], [8.858, 10.156, 7.208], [10.695, 4.71, 7.471], [4.673, 0.01, 10.677], [1.762, 2.365, 4.594], [4.08, 5.765, 5.35]], "Ta": [[9.494, 7.792, 3.06], [3.316, 0.298, 9.192], [9.187, 2.681, 1.368], [5.094, 8.83, 0.965], [6.804, 5.712, 1.721], [1.421, 10.321, 1.151], [6.505, 0.565, 2.774], [5.097, 1.256, 6.193], [6.629, 0.292, 10.573], [8.982, 2.052, 6.144], [1.431, 1.204, 6.131], [9.707, 9.042, 8.357], [0.082, 6.507, 7.402], [3.357, 4.941, 0.86], [9.892, 9.827, 0.046], [5.85, 8.66, 8.458], [10.126, 3.786, 9.162], [6.536, 3.766, 4.922], [8.221, 6.613, 9.565]], "Zr": [[7.713, 9.842, 5.534], [2.727, 3.661, 8.903], [2.903, 10.611, 3.838], [6.744, 3.359, 8.411], [1.498, 3.061, 2.634], [2.834, 4.182, 5.547], [4.816, 5.828, 7.259], [3.852, 1.242, 0.959]]}}, "structure_relaxed_by_dft": {"cubic_cell_side_angstrom": 11.195, "positions_angstrom": {"La": [[2.173, 7.118, 3.649], [0.575, 6.493, 11.101], [2.359, 8.991, 6.925]], "O": [[3.2, 6.729, 1.472], [3.442, 3.132, 1.691], [0.724, 3.519, 9.414], [9.168, 8.909, 1.659], [10.818, 1.756, 6.213], [6.373, 6.638, 8.682], [10.712, 2.878, 2.344], [1.326, 9.557, 2.911], [10.859, 11.135, 0.997], [4.644, 3.145, 5.481], [9.727, 7.974, 10.277], [1.154, 6.734, 5.818], [2.212, 11.081, 10.75], [6.833, 1.969, 9.84], [3.294, 2.151, 10.146], [5.84, 7.363, 2.021], [5.945, 10.877, 5.936], [9.618, 2.654, 10.729], [8.362, 10.873, 10.977], [5.334, 4.898, 0.853], [6.975, 10.127, 3.585], [8.983, 2.532, 8.012], [8.466, 3.387, 4.921], [1.462, 4.617, 1.198], [1.278, 10.721, 5.275], [4.912, 4.118, 8.558], [2.858, 5.114, 7.415], [6.868, 2.204, 6.642], [11.157, 6.999, 2.675], [1.877, 0.214, 7.841], [8.285, 6.399, 2.901], [9.381, 7.016, 7.863], [2.963, 5.224, 10.28], [3.428, 0.63, 5.487], [2.304, 2.712, 7.074], [8.055, 4.678, 8.973], [0.001, 8.609, 7.288], [6.55, 4.796, 6.478], [6.267, 10.138, 1.098], [4.217, 7.643, 7.711], [2.048, 4.725, 3.749], [3.325, 8.92, 4.738], [4.017, 9.916, 8.448], [0.611, 8.833, 0.314], [5.892, 1.447, 1.052], [8.073, 4.087, 1.518], [10.466, 10.282, 9.46], [9.963, 5.433, 10.123], [9.177, 8.521, 4.728], [8.516, 0.497, 5.2], [6.243, 4.792, 3.447], [7.609, 6.413, 0.125], [1.093, 6.742, 8.804], [5.119, 8.303, 10.434], [4.517, 0.358, 2.867], [8.228, 1.205, 2.129], [6.419, 10.482, 8.993], [4.571, 1.338, 7.971], [7.763, 8.508, 9.109], [2.062, 0.895, 2.106], [3.414, 9.613, 1.537], [6.28, 1.846, 4.155], [6.539, 8.559, 6.717], [8.774, 10.185, 7.189], [10.642, 4.697, 7.438], [4.635, 0.018, 10.642], [1.747, 2.372, 4.575], [4.083, 5.756, 5.328]], "Ta": [[9.51, 7.751, 3.069], [3.307, 0.321, 9.162], [9.169, 2.629, 1.346], [5.034, 8.736, 0.995], [6.839, 5.687, 1.738], [1.397, 10.323, 1.156], [6.485, 0.524, 2.772], [5.089, 1.239, 6.165], [6.59, 0.269, 10.554], [8.933, 1.998, 6.118], [1.423, 1.206, 6.119], [9.636, 9.042, 8.314], [0.053, 6.504, 7.333], [3.409, 4.982, 0.851], [9.857, 9.78, 0.055], [5.807, 8.642, 8.446], [10.08, 3.777, 9.131], [6.525, 3.735, 4.907], [8.2, 6.596, 9.54]], "Zr": [[7.672, 9.761, 5.498], [2.723, 3.692, 8.885], [2.882, 10.586, 3.832], [6.725, 3.326, 8.397], [1.508, 3.087, 2.625], [2.833, 4.181, 5.542], [4.829, 5.818, 7.248], [3.842, 1.252, 0.957]]}}, "run_times": ["melt and quench on the learned potential PET-MAD-S 1.6 (with VASP's single points, to correct its pressure), 6 runs (98 to 104 atoms): 7,179 to 8,674 s each on 4 vCPUs (AMD EPYC).", "r²SCAN+rVV10 relaxation in VASP, 6 runs (98 to 104 atoms): 604 to 3,086 s each on 16 vCPUs (AMD EPYC, Intel Xeon).", "r²SCAN response to a field in VASP, 4 runs (98 to 104 atoms): 2,945 to 4,206 s each on 16 vCPUs (AMD EPYC).", "r²SCAN+rVV10 force constants in VASP, 4 runs (98 to 104 atoms): 832 to 1,490 s each on 16 vCPUs (AMD EPYC).", "r²SCAN+rVV10 elastic constants in VASP, 5 runs (98 to 104 atoms): 1,104 to 1,936 s each on 16 vCPUs (AMD EPYC, Intel Xeon).", "HSE06 levels in VASP, 4 runs (98 to 104 atoms): 356 to 508 s each on 16 vCPUs (AMD EPYC, Intel Xeon).", "r²SCAN optical spectrum in VASP, 4 runs (98 to 104 atoms): 1,072 to 1,788 s each on 16 vCPUs (AMD EPYC).", "r²SCAN+rVV10 elastic constants in VASP, with no result: 1,376 s on 16 vCPUs (AMD EPYC)."]}